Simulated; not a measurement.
{"formula": "MgNiPdGa", "space_group": "F-43m", "property": "Bader charges", "method": {"name": "r²SCAN, with Bader's analysis of the density", "program": "our DFT code", "known_error": "In our tests on over 100 crystals, our DFT code's and VASP's mean charges of an element differed by 0.01 e in the median, and by about 0.3 e at most, in perchlorates, where our DFT code's match a calculation with all the electrons."}, "notes": ["A Bader charge is not an oxidation state: in a salt it's usually smaller, and in an alloy it also counts how the atoms share the space.", "Our own script averages the atoms' charges, and gives any maximum of the density on a bond between two like atoms of a non-metal or metalloid to those atoms.", "Electrons between the atoms, as in an electride, count as an atom's unless the density has a maximum there."], "values": {"mean_charges_e": {"Mg": 1.6, "Ni": -0.59, "Pd": -1.17, "Ga": 0.16}, "mean_basin_volumes_Å3": {"Mg": 5.1, "Ni": 15.6, "Pd": 20.4, "Ga": 14.2}}, "structure": {"cell": {"a": 6.042}, "sites": [["Mg", "4a", 0, 0, 0], ["Ni", "4c", 0.25, 0.25, 0.25], ["Pd", "4d", 0.75, 0.75, 0.75], ["Ga", "4b", 0.5, 0.5, 0.5]], "relaxed_in": "r²SCAN", "starting_structure": "a calculated one from the Open Quantum Materials Database"}, "ground_state": {"method": "r²SCAN", "program": "our DFT code", "energy_above_hull_meV_per_atom": 85, "magnetic_order": "none"}, "run_times": {"this_property": ["Our DFT code, r²SCAN single point with Bader charges (4 atoms, 16×16×16 k-mesh): 13 s on 4 vCPUs (AMD EPYC)."]}}